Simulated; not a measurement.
{"formula": "CuAlTe2", "space_group": "I-42d", "property": "a U for most anions' p and metals' d shells, and the gap", "method": {"name": "ACBN0, starting from the crystal as relaxed in r²SCAN+rVV10", "program": "Octopus 16.4; Quantum ESPRESSO 7.5", "run_in": "PBEsol+U by ACBN0", "as_run": ["Octopus calculated a U, less its J, for each shell below, from its own orbitals and occupations by ACBN0, self-consistently in PBEsol, without spin or spin–orbit coupling and with no atom moved."], "by_quantity": ["band gap: PBEsol with ACBN0's U's"], "in_general": "ACBN0 gives most anions' p shells and most metals' filled or filling d shells a U, from their Hartree–Fock energy, self-consistently in PBEsol without spin–orbit coupling. Its orbitals aren't orthogonalised, which can change gaps by 1 eV. A magnet starts from its ground state's order, and its orbitals' states aren't searched. On 67 crystals, four magnetic, our tests missed measured gaps by 0.5 eV on average, and by up to 2.4. Octopus calculates the U's and the bands, and Quantum ESPRESSO checks the gap with the same U's. Our own scripts read the gaps from them."}, "notes": ["Octopus calculated a U, less its J, for each shell below, from its own orbitals and occupations by ACBN0, self-consistently in PBEsol, without spin or spin–orbit coupling and with no atom moved.", "Hubbard U: Cu 3d 7.31 and Te 5p 2.04 eV. No other shell gets one. A state counts towards a U by its share on that shell, so the U is smaller, often by half, where the shell's band mixes with another.", "The band edges were sought on the k-mesh, and at the ground state's own edges and nearest valleys."], "structure": {"cell": {"a": 6.014, "c": 11.955}, "sites": [["Cu", "4a", 0, 0, 0], ["Al", "4b", 0, 0, 0.5], ["Te", "8d", 0.2408, 0.25, 0.125]], "relaxed_in": "r²SCAN+rVV10", "starting_structure": "a calculated one from the Materials Project"}, "values": {"band_gap_by_ACBN0_in_eV": 1.81, "mean_U_of_the_most_electronegative_anion's_p_shell_by_ACBN0_in_eV": 2.0}, "notes_on_the_results": {"notes": ["Band gap: those U's give 1.81 eV (Quantum ESPRESSO, which checks it, gives 1.83 eV). It is direct. In plain PBEsol, on the same structure, the gap is 1.10 eV."]}, "run_times": {"this_calculation": ["Octopus, PBEsol ACBN0 self-consistent DFT+U ground state with a second run without U (8 atoms, 32 k-points, 44×36×44 real-space grid): 51 min on 16 vCPUs (AMD EPYC)."]}}